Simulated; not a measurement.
{"formula": "Ba2Rh3IrSb4", "space_group": "P-4m2", "property": "plasma frequency and Fermi velocity", "method": {"name": "r²SCAN", "program": "The DFT code and BoltzTraP2 26.3.1", "known_error": "In our tests on 28 metals, its plasma frequencies missed the measured ones by 13% in the median and were mostly too high, most of all in the magnets Fe and FeSn, at 1.7 and 2.6 times the measured."}, "notes": ["BoltzTraP2 interpolated the bands from 795 irreducible k-points. The sums over the Fermi surface are at 300 K, without spin–orbit coupling. The plasma frequency is Drude's, unscreened. All electrons are taken to have one mean free path λ, which isn't calculated. Correlations that make electrons heavier are left out.", "These are the figures of the magnetic order that is given, and can change much with that order."], "caution": "The crystal's structure or ground state is in some doubt; see the notes after the results.", "structure": {"cell": {"a": 4.65, "c": 10.721}, "sites": [["Ba", "2g", 0, 0.5, 0.251], ["Rh", "1a", 0, 0, 0], ["Rh", "2g", 0, 0.5, 0.6197], ["Ir", "1b", 0.5, 0.5, 0], ["Sb", "1c", 0.5, 0.5, 0.5], ["Sb", "1d", 0, 0, 0.5], ["Sb", "2g", 0, 0.5, 0.8746]], "relaxed_in": "r²SCAN", "starting_structure": "a calculated one from the Alexandria database"}, "values": {"plasma_frequency_eV": 3.66, "rms_fermi_velocity_1e5_m_per_s": 4.9, "resistivity_times_mean_free_path_1e-16_ohm_m2": 19.1, "lowest_plasma_frequency_eV": 2.22, "highest_plasma_frequency_eV": 4.2, "resistivity_times_mean_free_path_along_best_axis_1e-16_ohm_m2": 14.1, "resistivity_times_mean_free_path_along_worst_axis_1e-16_ohm_m2": 67.4}, "ground_state": {"method": "r²SCAN", "program": "dft", "energy_above_hull_meV_per_atom": 48, "magnetic_order": "antiferromagnetic", "kind_of_order_is_decided_in_this_method": false}, "notes_on_the_results": {"notes": ["The plasma frequency is 4.20 eV in the ab plane and 2.22 along c, with a root mean square of 3.66. On their own k-mesh, these sums have 0.49 states per eV and atom at the Fermi level.", "The resistivity times λ is 14.1 × 10⁻¹⁶ Ω m² in the ab plane and 67.4 along c, with a harmonic mean of 19.1.", "The remaining notes are on the crystal's structure and ground state.", "The magnetic order is undecided, since the lowest states are too close to rank with confidence. DFT often gives a metal weak moments that the real one lacks, so this one's may not be real.", "Spin–orbit coupling takes the ground state's density of states at the Fermi level from 0.50 to 0.61 per eV per atom.", "The moments vanish in a run with spin–orbit coupling, so the magnetic order that is given may exist only without it."]}, "run_times": {"this_property": ["r²SCAN single point with band energies, 11 runs (20 atoms, 256 k-points, spin-polarised): from 70 s (bands at 30 k-points) to 5.7 min (bands at 320 k-points) on 16 vCPUs (AMD EPYC), summing to 39 min.", "BoltzTraP2, band interpolation and Boltzmann transport, 5 runs (20 atoms, 32 bands): from 7 s (30 irreducible k-points) to 15 s (795 irreducible k-points) on 4 vCPUs (AMD EPYC), summing to 51 s.", "Together these used 10 vCPU-hours."]}}